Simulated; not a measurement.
{"material": "amorphous SiO₂/largely crystalline HfO₂ with an oxide layer of 75% Y and 25% Lu", "family": "dipole layers between amorphous silica and largely crystalline hafnia", "design": {"dopant": "Y", "codopant": "Lu", "share": 25}, "added_cations_1e14_per_cm2": {"Lu": 1.81, "Y": 5.44}, "method": "Learned potentials made this structure. NEP89 quenched the two films, and PET-MAD relaxed them, and then, with every mass set to 25 u, melted the middle of the stack at 5000 K, held it at 3200 K for 4.5 ps, cooled it to 1400 K in 9 ps and then to 100 K, and relaxed it. r²SCAN at 500 eV (PAW, Γ point, dipole correction) then relaxed it for up to 12 steps, towards 0.12 eV/Å. Atoms tagged 0 stayed where the potentials put them, and those tagged 2 moved as one body. The undoped stacks' and crystalline oxides' values were calculated beforehand in the DFT code, with the same PAW files. A threshold shift is the vacuum step of a blank, which is the same stack with a layer of HfO₂, less this stack's.", "check_against_measurements": "This method missed its check: for six elements, differences between mean shifts were 0.32 V off, where 0.25 was allowed and predicting no change gives 0.44. That supports a large change's direction, and not its size. The other quantities are unchecked. No measured shift was compared for Lu. Measured with Y alone, in other stacks: −0.14 V for 0.1 nm of its oxide, and −0.22 V for 0.7 nm (Zheng et al., IEEE Transactions on Electron Devices, 2022).", "limits": "There is no silicon channel, gate metal or fixed charge, and the layer was put at the interface by hand. The potentials have no explicit long-range electrostatics. PET-MAD's energies favour large dipoles more than r²SCAN's do, so it probably exaggerates differences between layers. The slab's free faces can set its gap. The melt's height is fixed by an assumed volume for each oxide, which the added thickness mostly repeats.", "note": "This is one small glass. Its step scatters from glass to glass by 0.6 to 1.2 V, depending on the layer, so only the mean of many is a prediction. A state's shares are as the DFT code divides it among the atoms, and another division would give other shares.", "zero_of_the_shifts": "The blank only adds HfO₂ to HfO₂, which should shift nothing, yet its vacuum step lies 0.26 ± 0.05 V from that of the stack with no layer, for an unknown cause. So the zero of these shifts is unsure by about that much, and those from the blank were mostly more negative than the measured ones.", "threshold_shift_of_all_cells_V": {"mean": -0.288, "standard_error": 0.077, "cells": 128, "mean_from_the_stack_with_no_layer": -0.024}, "r2SCAN": {"vacuum_step_hafnia_less_silica_eV": -2.196, "slab_gap_eV": 3.068, "highest_filled_state_shares": {"O": 0.96, "Si": 0.03, "Hf": 0.0, "Y": 0.01, "Lu": 0.0}, "lowest_empty_state_shares": {"O": 0.36, "Si": 0.0, "Hf": 0.43, "Y": 0.01, "Lu": 0.2}, "threshold_shift_V": 0.827, "largest_force_left_eV_per_angstrom": 0.113, "dopants": {"Lu": {"effective_coordination_number": 4.42, "oxygen_bond_angstrom": 2.169, "share_of_its_oxygens_on_Si": 0.09, "share_of_its_oxygens_on_Hf": 0.91}, "Y": {"effective_coordination_number": 5.52, "oxygen_bond_angstrom": 2.285, "share_of_its_oxygens_on_Si": 0.54, "share_of_its_oxygens_on_Hf": 0.65}}, "Si_O_Si_bridges": 39, "oxygens_on_one_Si": 18, "O_O_bonds": 0}, "structure_from_the_learned_potentials": {"cell_angstrom": [10.5, 10.5, 29.0], "elements": "O O Si O O O O Si Si O O Si O O O Si O O Si Si Si O O Si O O O Si O O Si Si O O O O O Si Si O O O Si Si O O Si O O Si O O O O O O O O O Si O Si Si O O O O Si Si O O Si Hf O O O Hf Hf O O O Hf O Hf O Hf Hf O O Hf Hf O O O O Hf O O O O Hf Hf O Hf Hf O O O O O O O O O Hf Hf Hf Hf O O O O O Hf O O Hf O O O O Hf O O O Hf Hf O O O Hf O O O Y O O O Y O O O Y Lu O O Y O Lu O O Y Y O", "tags": "10001011101011000110110111110011001110110101000100010101111001010000100011221212111121222222212221121212211211221112122212211111111212221122122111111111111111111111", "positions_angstrom": [[9.758, 1.984, 11.251], [0.514, 7.755, 7.868], [7.578, 5.099, 5.907], [5.448, 2.96, 7.261], [6.9, 1.877, 16.167], [6.96, 9.418, 5.69], [2.32, 6.948, 13.856], [10.318, 3.196, 12.239], [2.694, 0.44, 9.429], [1.35, 4.02, 5.322], [2.831, 7.763, 11.359], [0.034, 3.964, 6.307], [1.125, 0.754, 9.95], [5.797, 9.927, 12.402], [3.249, 5.728, 5.553], [6.077, 6.374, 8.161], [7.47, 6.648, 5.333], [9.868, 6.107, 9.602], [9.932, 0.864, 10.085], [3.808, 7.034, 6.317], [5.035, 4.938, 10.525], [6.139, 4.293, 11.496], [5.039, 7.69, 5.488], [8.147, 0.911, 16.518], [1.375, 3.356, 11.928], [6.171, 1.035, 10.385], [7.161, 2.624, 13.567], [6.423, 3.931, 13.042], [6.71, 7.757, 7.594], [0.316, 5.029, 7.498], [7.075, 10.422, 9.592], [3.297, 7.88, 12.916], [4.504, 6.445, 7.691], [2.979, 3.756, 7.394], [8.586, 10.408, 10.413], [3.641, 0.043, 10.692], [9.431, 4.492, 11.773], [4.164, 3.02, 8.218], [9.817, 5.994, 11.248], [8.812, 7.095, 11.814], [4.05, 3.232, 5.07], [2.006, 6.156, 9.28], [5.555, 2.891, 5.655], [2.594, 6.102, 15.204], [9.461, 0.794, 8.501], [3.743, 1.508, 8.626], [9.966, 0.881, 6.971], [6.55, 8.956, 9.913], [0.534, 10.145, 6.659], [2.902, 4.169, 5.803], [2.411, 9.718, 8.398], [5.9, 6.154, 9.796], [6.595, 4.036, 5.143], [4.798, 7.192, 12.937], [0.008, 2.388, 6.695], [8.129, 10.208, 15.411], [6.706, 7.552, 16.772], [3.6, 5.317, 11.241], [2.818, 8.845, 16.513], [0.559, 6.25, 8.509], [9.084, 4.483, 5.741], [5.04, 0.519, 11.428], [1.488, 8.949, 7.312], [4.592, 3.827, 9.501], [8.576, 0.774, 6.161], [6.12, 1.372, 5.48], [6.996, 5.216, 7.442], [7.029, 0.372, 6.416], [2.3, 6.308, 10.868], [2.605, 8.134, 6.427], [6.599, 0.377, 8.04], [6.583, 7.89, 5.969], [3.041, 10.45, 15.091], [4.619, 6.85, 18.451], [6.568, 5.546, 23.922], [1.648, 0.298, 22.116], [4.383, 0.249, 19.718], [2.76, 9.045, 22.398], [5.043, 9.71, 15.502], [9.425, 3.797, 21.917], [8.458, 2.188, 20.226], [5.0, 3.42, 20.049], [1.499, 6.256, 16.373], [0.73, 2.106, 15.494], [4.125, 2.048, 23.886], [1.586, 9.764, 17.918], [0.173, 0.295, 23.503], [4.178, 0.299, 21.922], [9.374, 2.048, 23.877], [2.762, 2.048, 22.407], [8.009, 5.546, 22.394], [9.372, 5.551, 23.873], [6.569, 9.041, 23.922], [7.027, 7.752, 14.055], [1.316, 2.046, 23.93], [5.424, 0.293, 23.507], [4.176, 3.795, 21.923], [3.143, 2.131, 20.255], [10.101, 3.026, 13.92], [6.895, 3.794, 22.115], [3.106, 7.183, 19.661], [5.423, 7.293, 23.5], [7.904, 4.191, 17.663], [5.423, 3.794, 23.508], [8.011, 2.045, 22.4], [1.897, 2.931, 16.863], [2.758, 5.349, 20.264], [1.646, 3.796, 22.117], [4.251, 1.617, 15.116], [0.507, 0.501, 19.091], [9.423, 7.295, 21.911], [6.896, 0.295, 22.113], [9.407, 1.967, 16.407], [6.051, 4.896, 16.112], [4.733, 8.452, 16.942], [0.171, 3.796, 23.506], [5.786, 6.281, 14.504], [2.759, 5.548, 22.4], [1.315, 5.549, 23.924], [9.427, 0.3, 21.915], [5.763, 1.683, 19.787], [4.174, 7.294, 21.916], [6.568, 2.042, 23.926], [7.695, 8.576, 18.44], [3.109, 9.122, 20.264], [3.13, 9.375, 13.47], [9.22, 0.462, 19.803], [1.133, 0.183, 16.161], [3.257, 0.324, 18.12], [5.666, 9.382, 18.598], [1.446, 7.738, 18.637], [0.17, 7.296, 23.498], [8.237, 9.22, 20.232], [1.642, 7.296, 22.106], [4.126, 9.044, 23.872], [8.009, 9.045, 22.392], [10.421, 6.467, 17.528], [9.496, 8.375, 17.404], [6.893, 7.295, 22.105], [1.317, 9.043, 23.922], [6.493, 5.635, 17.95], [9.375, 9.047, 23.868], [4.124, 5.549, 23.878], [6.476, 4.772, 19.804], [6.803, 7.966, 11.737], [8.195, 0.184, 18.01], [2.724, 4.514, 14.872], [0.089, 4.819, 18.745], [8.179, 3.83, 15.458], [4.189, 3.885, 18.308], [8.084, 6.623, 18.861], [4.992, 4.283, 13.788], [1.977, 3.539, 18.921], [8.698, 4.183, 19.534], [0.913, 6.112, 11.656], [7.318, 5.134, 13.726], [6.146, 0.74, 14.236], [4.104, 6.675, 15.705], [8.541, 8.036, 15.365], [9.23, 6.05, 15.977], [1.952, 1.457, 14.098], [4.251, 3.451, 16.143], [3.104, 3.076, 13.046], [4.696, 1.729, 12.441]]}, "structure_after_r2SCAN": {"cell_angstrom": [10.5, 10.5, 29.0], "elements": "O O Si O O O O Si Si O O Si O O O Si O O Si Si Si O O Si O O O Si O O Si Si O O O O O Si Si O O O Si Si O O Si O O Si O O O O O O O O O Si O Si Si O O O O Si Si O O Si Hf O O O Hf Hf O O O Hf O Hf O Hf Hf O O Hf Hf O O O O Hf O O O O Hf Hf O Hf Hf O O O O O O O O O Hf Hf Hf Hf O O O O O Hf O O Hf O O O O Hf O O O Hf Hf O O O Hf O O O Y O O O Y O O O Y Lu O O Y O Lu O O Y Y O", "tags": "10001011101011000110110111110011001110110101000100010101111001010000100011221212111121222222212221121212211211221112122212211111111212221122122111111111111111111111", "positions_angstrom": [[9.778, 2.007, 11.259], [0.514, 7.755, 7.868], [7.578, 5.099, 5.907], [5.448, 2.96, 7.261], [6.875, 2.015, 16.185], [6.96, 9.418, 5.69], [2.292, 7.071, 13.873], [10.324, 3.248, 12.222], [2.694, 0.444, 9.423], [1.35, 4.02, 5.322], [2.81, 7.806, 11.348], [0.034, 3.964, 6.307], [1.12, 0.757, 9.952], [5.803, 10.005, 12.405], [3.249, 5.728, 5.553], [6.077, 6.374, 8.161], [7.47, 6.648, 5.333], [9.864, 6.121, 9.596], [9.932, 0.886, 10.083], [3.808, 7.034, 6.317], [5.017, 4.96, 10.515], [6.117, 4.321, 11.49], [5.039, 7.69, 5.488], [8.128, 1.056, 16.523], [1.381, 3.428, 11.916], [6.162, 1.082, 10.368], [7.182, 2.727, 13.584], [6.437, 4.02, 13.034], [6.71, 7.757, 7.594], [0.316, 5.029, 7.498], [7.068, 10.459, 9.591], [3.273, 7.965, 12.9], [4.504, 6.445, 7.691], [2.979, 3.756, 7.394], [8.575, 10.451, 10.423], [3.641, 0.064, 10.693], [9.422, 4.528, 11.744], [4.164, 3.02, 8.218], [9.81, 6.032, 11.236], [8.81, 7.14, 11.798], [4.05, 3.232, 5.07], [2.0, 6.16, 9.289], [5.555, 2.891, 5.655], [2.606, 6.215, 15.212], [9.461, 0.794, 8.501], [3.743, 1.508, 8.626], [9.966, 0.881, 6.971], [6.537, 8.993, 9.92], [0.534, 10.145, 6.659], [2.902, 4.169, 5.803], [2.411, 9.718, 8.398], [5.888, 6.165, 9.792], [6.595, 4.036, 5.143], [4.778, 7.287, 12.939], [0.008, 2.388, 6.695], [8.106, 10.339, 15.427], [6.741, 7.707, 16.79], [3.594, 5.356, 11.254], [2.848, 8.986, 16.534], [0.559, 6.25, 8.509], [9.084, 4.483, 5.741], [5.033, 0.575, 11.414], [1.488, 8.949, 7.312], [4.562, 3.835, 9.512], [8.576, 0.774, 6.161], [6.12, 1.372, 5.48], [6.996, 5.216, 7.442], [7.029, 0.372, 6.416], [2.287, 6.339, 10.872], [2.605, 8.134, 6.427], [6.599, 0.377, 8.04], [6.583, 7.89, 5.969], [3.038, 10.556, 15.058], [4.65, 7.0, 18.44], [6.647, 5.719, 23.916], [1.728, 0.471, 22.11], [4.41, 0.414, 19.69], [2.839, 9.218, 22.392], [5.038, 9.832, 15.469], [9.505, 3.969, 21.912], [8.511, 2.349, 20.228], [5.001, 3.601, 20.009], [1.518, 6.379, 16.388], [0.734, 2.208, 15.471], [4.205, 2.221, 23.881], [1.594, 9.9, 17.906], [0.253, 0.467, 23.498], [4.258, 0.472, 21.916], [9.454, 2.22, 23.872], [2.842, 2.22, 22.401], [8.089, 5.718, 22.389], [9.452, 5.723, 23.868], [6.649, 9.214, 23.917], [7.042, 7.861, 14.073], [1.396, 2.219, 23.925], [5.504, 0.465, 23.502], [4.256, 3.968, 21.917], [3.174, 2.31, 20.25], [10.106, 3.114, 13.901], [6.975, 3.966, 22.11], [3.147, 7.341, 19.655], [5.502, 7.466, 23.495], [7.938, 4.329, 17.633], [5.503, 3.967, 23.502], [8.091, 2.218, 22.394], [1.901, 3.044, 16.832], [2.845, 5.501, 20.26], [1.726, 3.969, 22.111], [4.241, 1.73, 15.076], [0.52, 0.66, 19.08], [9.503, 7.467, 21.905], [6.975, 0.467, 22.107], [9.402, 2.083, 16.375], [6.096, 5.044, 16.094], [4.77, 8.597, 16.932], [0.25, 3.968, 23.5], [5.791, 6.388, 14.48], [2.839, 5.72, 22.395], [1.395, 5.721, 23.919], [9.507, 0.472, 21.91], [5.773, 1.87, 19.756], [4.253, 7.466, 21.911], [6.648, 2.215, 23.921], [7.738, 8.73, 18.428], [3.17, 9.28, 20.264], [3.113, 9.468, 13.439], [9.244, 0.616, 19.8], [1.143, 0.295, 16.147], [3.246, 0.495, 18.128], [5.683, 9.546, 18.581], [1.47, 7.883, 18.646], [0.25, 7.468, 23.492], [8.277, 9.366, 20.226], [1.722, 7.469, 22.1], [4.206, 9.216, 23.867], [8.089, 9.217, 22.387], [10.438, 6.622, 17.544], [9.539, 8.541, 17.388], [6.973, 7.468, 22.1], [1.397, 9.215, 23.917], [6.538, 5.797, 17.915], [9.454, 9.219, 23.862], [4.204, 5.721, 23.872], [6.506, 4.926, 19.768], [6.816, 8.039, 11.738], [8.206, 0.336, 18.014], [2.742, 4.635, 14.861], [0.127, 4.966, 18.736], [8.2, 3.967, 15.431], [4.201, 4.036, 18.259], [8.155, 6.764, 18.848], [5.016, 4.36, 13.801], [2.003, 3.682, 18.867], [8.72, 4.337, 19.502], [0.898, 6.17, 11.665], [7.319, 5.252, 13.679], [6.147, 0.845, 14.216], [4.116, 6.79, 15.695], [8.601, 8.176, 15.328], [9.25, 6.197, 15.985], [1.941, 1.549, 14.074], [4.309, 3.567, 16.098], [3.12, 3.169, 13.027], [4.687, 1.797, 12.414]]}, "run_times": ["melt and quench of 2 cells with the learned potential PET-MAD, 64 runs (164 atoms): 2,551 to 5,134 s each on 4 vCPUs (AMD EPYC, Intel Xeon).", "r²SCAN relaxation, 128 runs (164 atoms): 140 to 786 s each on 16 vCPUs (AMD EPYC, Intel Xeon).", "HSE06 single point, 4 runs (164 atoms): 558 to 772 s each on 16 vCPUs (AMD EPYC)."]}